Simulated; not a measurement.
{"formula": "Sr6Ge2NS", "space_group": "P2_1/c", "property": "magnetic ground state among collinear orders", "method": {"name": "r²SCAN+rVV10", "program": "dft", "known_error": "On metals with no moment on V to Ni or in an f shell in our tests, it told rightly whether a magnet has a net moment or is an antiferromagnet in 4 of 7, gave moments to 7 of 18 that have no magnetic order, and made weak magnets' moments several times too large. Its competing phases and elements may have used any of our builds. Put on one zero, their energies agreed within 0.13 meV per atom in nine of ten, but about one magnetic run in fifty ended in another state."}, "notes": ["The moments are spins alone, and a site's is that within a sphere whose radius is about 0.4 of its atom's shortest bond."], "caution": "Some of these results are doubtful; see the notes after them.", "structure": {"cell": {"a": 7.32, "b": 7.695, "c": 12.914, "beta": 124.53}, "sites": [["Sr", "4e", 0.1302, 0.2127, 0.4522], ["Sr", "4e", 0.2438, 0.6819, 0.4537], ["Sr", "4e", 0.3255, 0.0304, 0.2344], ["Ge", "4e", 0.2322, 0.0623, 0.7491], ["N", "2a", 0, 0, 0], ["S", "2d", 0.5, 0, 0.5]], "relaxed_in": "r²SCAN+rVV10", "starting_structure": "a calculated one from the Alexandria database"}, "values": {"magnetic_order": "ferromagnetic", "kind_of_order_is_decided_in_this_method": false, "net_moment_μB_per_formula_unit": 1.0, "magnetisation_T": 0.039, "site_moments_μB": {"Ge": 0.24}, "spin_polarisation_at_fermi_level_percent": -91, "list_of_orders": [{"order": "parallel spins", "energy_meV_per_magnetic_atom": 0}, {"order": "spins opposed in half of the Ge–Ge pairs at 5.39 Å and none at 7.32 Å", "energy_meV_per_magnetic_atom": 2.6}, {"order": "spins opposed in all of the Ge–Ge pairs at 5.39 Å and none at 7.32 Å", "energy_meV_per_magnetic_atom": 2.7}, {"order": "spins opposed in none of the Ge–Ge pairs at 5.39 Å and all at 7.32 Å (0.2 μB on only half of the Ge)", "energy_meV_per_magnetic_atom": 8.1}]}, "ground_state": {"method": "r²SCAN+rVV10", "program": "dft", "energy_above_hull_meV_per_atom": 53}, "notes_on_the_results": {"notes": ["By their coarse meshes of k-points, the list's energies can be several meV off.", "The polarisation is averaged over about 0.1 eV, and is negative since it favours the minority spin.", "The magnetic order is undecided, since the lowest states are too close to rank with confidence. One of them has opposed spins and no net moment, and the values are for another. DFT often gives a metal weak moments that the real one lacks, so this one's may not be real.", "This is the lowest state found from 15 collinear starts. The list's distances and energies, per Ge, are from rougher runs with fewer k-points, on the structure relaxed from parallel spins. The list leaves out the state without moments, which lies at +15.4.", "The majority spin has a gap of 1.33 eV, with the Fermi level within 0.05 eV of its lower edge."]}}